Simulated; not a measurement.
{"what": "the Si 2p and O 1s XPS lines at a defect", "defect": "a vacancy of O", "place": "3.2 Å into the amorphous SiO₂ from interface 1, amorphous InGaZnO₄ under amorphous SiO₂", "stack": "amorphous SiO₂ on amorphous InGaZnO₄", "series": ["XPS lines: the O vacancy in a stack of amorphous SiO₂ on amorphous InGaZnO₄, by its depth at interface 1, amorphous InGaZnO₄ under amorphous SiO₂"], "model": "The clean cell has 245 atoms and is 11.0 × 11.0 Å in the plane. It repeats 14 Å of amorphous InGaZnO₄ and 12 Å of amorphous SiO₂, with no vacuum. The periodic stack has 14 Å of amorphous InGaZnO₄ and 12 Å of amorphous SiO₂, with two abrupt interfaces and no hydrogen. Both glasses were melted and quenched together, with walls to keep their cations from mixing, on the learned potential NEP89, and then annealed on the learned potential PET-MAD, while a restraint kept the layers from polarising along the normal. This one was chosen from 8 that r²SCAN relaxed, by their energies, gaps, built-in fields and odd coordinations. r²SCAN aged it by keeping whichever of 644 local disturbances lowered it, and relaxed its atoms and its period at a fixed area. The disorder of so small a cell leaves a built-in field of about 0.6 V/nm in the amorphous SiO₂, in r²SCAN. It is one model of many possible local structures.", "method": "XPS binding energies by ΔSCF in VASP 6.6.1, with plane waves to 420 eV and PAW potentials, in the screened hybrid HSE06, the meta-GGA r²SCAN and the GGA PBEsol, each self-consistent. A binding energy is the total energy with one core electron taken from one atom, less the ground state's, with the atoms held. The valence electrons relax about the hole. The hole is spherical and has no spin, and the other core electrons are frozen, so there are no multiplets, spin–orbit splittings, satellites or widths. The structures were relaxed beforehand in our DFT code's HSE06. The runs have the one k-point (¼, ¼, ¼). The electron leaves the cell, and the hole's periodic images are removed by this study's own solution of Komsa and Pasquarello's model, with the layers' calculated optical permittivities. That leaves a lone hole at its nearest interface, with the thick layer on each side going on for ever, and with any layer of under 8.5 Å between them as it is. No layer has free carriers. The defect has the lowest form that a search found near its site, from starts that were built by rule or proposed by learned potentials. It's named as it was built, and its bonds show what it became. Only a few of the added and near atoms have a hole. Most near ones were picked for a bond to an added atom or for the largest change of their potential in our DFT code, so they aren't typical. Each charge has the spin that a search for lower electronic states found in our DFT code, and keeps it with the hole. Of the charges that stayed at the defect, those given are up to three that HSE06 has lowest as the Fermi level crosses the upper half of the gap of amorphous InGaZnO₄, with the one at its top, and the neutral one of a bare O vacancy. None under −4 was tried, and those over +4 only for some impurities and added protons. The defect's own images are removed by that model too, with static permittivities, and its cell is lined up with the clean stack at the far atoms. The PAW files are Ga_d, In_d, O, Si_GW and Zn. VASP's warning from BRMIX comes once, as a charged cell's run starts from neutral atoms' densities, and is harmless there. Where mixing didn't settle, a run went on by direct minimisation, and any error from FEXCP is that first try's.", "known_errors": "Against measurements, this study's HSE06 values (r²SCAN's at metals) were off on average by 0.32 eV (28.4%) in 55 shifts of atoms at interfaces or defects (with the right sign in 50 of the 51 of 0.3 eV or more), 0.33 eV (12.1%) in 16 shifts between layers (with the right sign in 16 of the 16 of 0.3 eV or more) and 0.42 eV (42% of a typical shift of 1 eV) in 38 lines counted from another element's or from a metal's Fermi level. Our marks are 25% with nine right signs in ten for each of the first two groups, and 0.5 eV for the third. By those, the first misses. Without GeO₂'s values, whose miss led us to change Ge's PAW file, the first group was 0.29 eV (26.6%) off, and the first misses. 49 more measured values have no calculated one. A measured peak's assignment to a bonding is itself often inferred, and some were measured on another shell, as Ga's and Ge's 3d. Of the shifts in the first two groups, Si's 36 were 0.20 eV (10.8%) off; O's 12 were 0.50 eV (32.1%) off. As a test of the frozen core, HSE06's shifts between gas molecules were set against all-electron ΔSCF in PySCF: Si 2p was, on average over 5 shifts, 0.26 eV (12%) too large; O 1s was, on average over 15 shifts, 0.02 eV (1%) off. In r²SCAN, a cell of twice the area moved six shifts in three clean stacks by up to 0.04 eV (4% of a shift of 1 eV), and a 4 × 4 mesh of k-points by up to 0.01. A shift between two layers includes this model's interface dipole. Its error can only be judged from the band offsets, which have the functional's own error too. In our DFT code's HSE06 its barrier for holes from amorphous InGaZnO₄ into amorphous SiO₂, as a mean over its interfaces, is 0.81 eV (51%) under one laboratory's measurement. Over this study's defects the size checks average 0.02, 0.03 and 0.07 eV at charges 0, ±1 and ±2 (about 9, 3 and 6% of the initial-state changes), though far-reaching forms have none. At ±3 and ±4, where few have one, the correction for the defect's images averages 0.4 eV (25%). No higher charge has one, so those are the least sure. ", "notes": ["With the defect in charge +2, Si149 lies 1.7 Å from its own site in the clean stack; 10 bonds beyond the defect's own atoms have formed or broken, so the changes include a rearrangement of the stack."], "conventions": "A shift is positive where the binding energy is higher, and counts from a layer's mean line in the clean stack: Si 2p from that of the amorphous SiO₂ and O 1s from that of the amorphous InGaZnO₄. A mean line is that of the layer's regular inner atoms, with their mean initial state and the mean screening of up to three of them. A shift's initial-state part is that of the core's Kohn–Sham level in the ground state, and its final-state part is the rest, which comes from how the hole is screened. Each binding energy is calculated as a difference from the same line in a gas, and put on an absolute scale by the measured Si 2p at 107.3 eV in SiH₄ (as given in Ozaki, arXiv:1607.05544, 2016) and O 1s at 539.9 eV in H₂O (as given in Huang, J. Chem. Theory Comput., 20, 7990, 2024). A shift uses no measured value. The valence edge of amorphous InGaZnO₄ is its bulk's, at the layer's middle in the clean stack, in each functional's own bands, and a crystal's includes spin–orbit coupling. Its distance from this cell's last filled level is our DFT code's, with r²SCAN's for PBEsol. A measurement from the Fermi level is higher by that level's height over the edge. An IAO charge is an atom's charge in our DFT code's intrinsic atomic orbitals, in HSE06, without the hole. Atoms keep their numbers in the clean stack. A depth counts from the plane that divides two layers, which an interface's own atoms can lie on either side of. Interface 1 is amorphous InGaZnO₄ under amorphous SiO₂. Interface 2 is amorphous InGaZnO₄ over amorphous SiO₂. Added atoms follow the last. A change is an atom's binding energy with the defect, less its own in the clean stack. Places in Å count from the defect's centre, with z across the layers. A size check is what a cell of twice the area, relaxed again, would add to a line's initial-state part, going by the potential at that atom in our DFT code's HSE06. The values don't include it.", "mean_lines_of_the_clean_stack": [{"line": "O 1s", "layer": "amorphous InGaZnO₄", "inner_atoms": 48, "of_which_a_hole_counts_in_the_mean": 3, "shift_eV": "the zero", "O 1s binding energy from the valence edge of amorphous InGaZnO₄, eV": {"HSE06": 527.8, "r²SCAN": 528.65, "PBEsol": 529.04}, "standard_deviation_of_their_initial_state_shifts_in_PBEsol_eV": 0.29, "slope_of_the_layer's_initial_state_shifts_along_z_in_PBEsol_eV_per_nm": -0.1, "part of the line that is screening by the other layers, in the continuum model, eV": 0.04}, {"line": "Si 2p", "layer": "amorphous SiO₂", "inner_atoms": 19, "of_which_a_hole_counts_in_the_mean": 3, "shift_eV": "the zero", "Si 2p binding energy from the valence edge of amorphous InGaZnO₄, eV": {"HSE06": 100.33, "r²SCAN": 101.15, "PBEsol": 101.21}, "standard_deviation_of_their_initial_state_shifts_in_PBEsol_eV": 0.23, "slope_of_the_layer's_initial_state_shifts_along_z_in_PBEsol_eV_per_nm": 0.53, "part of the line that is screening by the other layers, in the continuum model, eV": -0.11}, {"line": "O 1s", "layer": "amorphous SiO₂", "inner_atoms": 37, "of_which_a_hole_counts_in_the_mean": 3, "shift_eV": {"HSE06": 1.6, "r²SCAN": 1.64, "PBEsol": 1.53}, "O 1s binding energy from the valence edge of amorphous InGaZnO₄, eV": {"HSE06": 529.41, "r²SCAN": 530.29, "PBEsol": 530.57}, "standard_deviation_of_their_initial_state_shifts_in_PBEsol_eV": 0.22, "slope_of_the_layer's_initial_state_shifts_along_z_in_PBEsol_eV_per_nm": 0.53, "part of the line that is screening by the other layers, in the continuum model, eV": -0.09}], "the_same_atoms_in_the_clean_stack": [{"atom": "Si144", "place": "4.0 Å into the amorphous SiO₂ from interface 1", "bonds_angstrom": {"O101": 1.607, "O137": 1.611, "O200": 1.62, "O191": 1.628}, "iao_charge": 1.83, "parts_of_PBEsol's_shift_eV": {"initial_state": -0.1, "final_state": -0.11}}, {"atom": "Si149", "place": "1.8 Å into the amorphous SiO₂ from interface 1", "bonds_angstrom": {"O107": 1.569, "O200": 1.611, "O194": 1.634, "O105": 1.661}, "iao_charge": 1.76, "parts_of_PBEsol's_shift_eV": {"initial_state": -0.53, "final_state": -0.31}}, {"atom": "O80", "place": "5.8 Å into the amorphous SiO₂ from interface 1", "bonds_angstrom": {"Si159": 1.619, "Si143": 1.623}, "bond_angles_degrees": [123], "iao_charge": -0.93, "O 1s shift, eV": {"HSE06": 1.53, "r²SCAN": 1.56, "PBEsol": 1.43}, "parts_of_PBEsol's_shift_eV": {"initial_state": -0.44, "final_state": 1.87}}], "with_the_defect": [{"charge": "+2", "net_spin_moment_mu_B": 0, "Fermi levels at which our DFT code's HSE06 has it lowest of the charges that stayed at the defect, in eV over the valence edge of amorphous InGaZnO₄ where that layer comes nearest, in a gap of 2.62 eV": [0.0, 2.62], "place": "3.2 Å into the amorphous SiO₂ from interface 1", "new_bonds_angstrom": {"In22–O136": 2.41, "In26–O234": 2.46, "In28–O127": 2.19, "In28–O212": 2.22, "In30–O190": 2.44, "In30–O223": 2.18, "O80–Si144": 1.77, "O123–Si149": 1.68}, "broken_bonds_angstrom": {"In28–O136": 2.87, "In28–O223": 3.26, "In30–O123": 3.52, "In30–O176": 2.8}, "atoms_with_a_hole": [{"atom": "Si144", "which": "2.8 Å from the defect's centre", "place": "4.6 Å into the amorphous SiO₂ from interface 1", "bonds_angstrom": {"O137": 1.575, "O101": 1.604, "O191": 1.617, "O80": 1.767}, "iao_charge": 1.84, "Si 2p shift, eV": {"HSE06": 1.99, "r²SCAN": 1.93, "PBEsol": 1.8}, "parts_of_PBEsol's_shift_eV": {"initial_state": 1.99, "final_state": -0.19}, "change_eV": {"HSE06": 2.2, "r²SCAN": 2.14, "PBEsol": 2.01}, "parts_of_PBEsol's_change_eV": {"initial_state": 2.09, "final_state": -0.08}, "size_check_eV": 0.15}, {"atom": "Si149", "which": "3.3 Å from the defect's centre", "place": "0.3 Å into the amorphous SiO₂ from interface 1", "bonds_angstrom": {"O107": 1.583, "O194": 1.63, "O123": 1.68, "O105": 1.681}, "iao_charge": 1.73, "Si 2p shift, eV": {"HSE06": 0.05, "r²SCAN": 0.0, "PBEsol": -0.04}, "parts_of_PBEsol's_shift_eV": {"initial_state": 0.47, "final_state": -0.51}, "change_eV": {"HSE06": 0.91, "PBEsol": 0.8}, "parts_of_PBEsol's_change_eV": {"initial_state": 1.0, "final_state": -0.2}, "size_check_eV": 0.06}, {"atom": "O80", "which": "4.5 Å from the defect's centre", "place": "5.7 Å into the amorphous SiO₂ from interface 1", "bonds_angstrom": {"Si159": 1.741, "Si143": 1.764, "Si144": 1.767}, "bond_angles_degrees": [115, 116, 126], "iao_charge": -0.85, "O 1s shift, eV": {"HSE06": 4.78, "r²SCAN": 4.76, "PBEsol": 4.49}, "parts_of_PBEsol's_shift_eV": {"initial_state": 2.91, "final_state": 1.58}, "change_eV": {"HSE06": 3.25, "r²SCAN": 3.2, "PBEsol": 3.06}, "parts_of_PBEsol's_change_eV": {"initial_state": 3.35, "final_state": -0.29}, "size_check_eV": 0.22}], "near_atoms_angstrom": {"O191": [-1.12, 0.83, 2.06], "Si144": [-2.46, 0.27, 1.35], "O105": [1.78, -1.06, -2.15], "O101": [-2.57, -1.31, 1.07], "O137": [-2.93, 0.96, 0.01], "O109": [-1.28, 2.83, -0.51], "O194": [-0.04, 0.05, -3.2], "O107": [-0.46, -2.51, -2.04], "Si149": [0.37, -2.94], "O179": [1.19, 3.36, -0.55], "Si169": [-2.68, 2.21, -1.0], "Si164": [-0.75, 2.27, 2.82], "Si148": [-0.2, 3.74, 0.2], "O206": [-0.14, 3.31, 1.77], "O135": [-3.13, -1.49, -1.58], "Si162": [-3.22, -2.2, -0.14], "O241": [-2.55, 1.72, -2.53], "O80": [-3.71, 0.67, 2.53]}, "PBEsol's initial-state changes of the near atoms' lines, with no hole, eV": {"O191 1s": 1.77, "Si144 2p": 2.09, "O105 1s": 0.44, "O101 1s": 1.85, "O137 1s": 1.33, "O109 1s": 0.85, "O194 1s": 0.4, "O107 1s": 1.12, "Si149 2p": 1.0, "O179 1s": 0.67, "Si164 2p": 1.3, "Si148 2p": 0.9, "O206 1s": 1.01, "O135 1s": 1.13, "Si162 2p": 1.48, "O241 1s": 0.55}}, {"charge": "0", "net_spin_moment_mu_B": 0, "Fermi levels at which our DFT code's HSE06 has it lowest of the charges that stayed at the defect, in eV over the valence edge of amorphous InGaZnO₄ where that layer comes nearest, in a gap of 2.62 eV": "none", "place": "3.2 Å into the amorphous SiO₂ from interface 1", "new_bonds_angstrom": {"Si144–Si149": 2.39}, "atoms_with_a_hole": [{"atom": "Si144", "which": "1.3 Å from the defect's centre", "place": "3.8 Å into the amorphous SiO₂ from interface 1", "bonds_angstrom": {"O137": 1.624, "O101": 1.625, "O191": 1.647, "Si149": 2.392}, "iao_charge": 1.4, "Si 2p shift, eV": {"HSE06": -0.9}, "parts_of_PBEsol's_shift_eV": {"initial_state": -0.23, "final_state": -0.61}, "change_eV": {"HSE06": -0.69, "r²SCAN": -0.74, "PBEsol": -0.64}, "parts_of_PBEsol's_change_eV": {"initial_state": -0.13, "final_state": -0.51}, "size_check_eV": 0.0}, {"atom": "Si149", "which": "1.4 Å from the defect's centre", "place": "2.0 Å into the amorphous SiO₂ from interface 1", "bonds_angstrom": {"O107": 1.579, "O194": 1.655, "O105": 1.688, "Si144": 2.392}, "iao_charge": 1.31, "parts_of_PBEsol's_shift_eV": {"initial_state": -0.63, "final_state": -0.74}, "change_eV": {"HSE06": -0.58, "r²SCAN": -0.63, "PBEsol": -0.53}, "parts_of_PBEsol's_change_eV": {"initial_state": -0.11, "final_state": -0.42}, "size_check_eV": 0.0}, {"atom": "O80", "which": "4.8 Å from the defect's centre", "place": "5.7 Å into the amorphous SiO₂ from interface 1", "bonds_angstrom": {"Si159": 1.616, "Si143": 1.618}, "bond_angles_degrees": [123], "iao_charge": -0.93, "O 1s shift, eV": {"r²SCAN": 1.53, "PBEsol": 1.41}, "parts_of_PBEsol's_shift_eV": {"initial_state": -0.47, "final_state": 1.88}, "change_eV": {"HSE06": -0.03, "r²SCAN": -0.02, "PBEsol": -0.02}, "parts_of_PBEsol's_change_eV": {"initial_state": -0.03, "final_state": 0.01}, "size_check_eV": -0.02}], "near_atoms_angstrom": {"Si144": [-1.18, 0.02, 0.58], "Si149": [0.23, -0.59, -1.25], "O191": [-0.57, 0.64, 1.98], "O105": [1.91, -0.71, -1.39], "O137": [-2.28, 1.03, -0.05], "O194": [0.0, 0.49, -2.49], "O107": [-0.36, -2.03, -1.51], "O101": [-2.12, -1.28], "Si164": [-0.67, 2.12, 2.69], "O206": [-0.11, 3.19, 1.62], "O109": [-1.28, 3.25, -0.8], "Si169": [-2.58, 2.3, -0.99], "O179": [1.24, 3.42, -0.66], "Si162": [-3.06, -2.25, -0.04], "Si148": [-0.14, 3.84, 0.15], "Zn56": [1.78, 0.52, -3.45], "Si174": [2.99, -1.89, -1.76], "O80": [-4.09, 0.61, 2.48]}, "PBEsol's initial-state changes of the near atoms' lines, with no hole, eV": {"Si144 2p": -0.13, "Si149 2p": -0.11, "O191 1s": 0.1, "O105 1s": -0.06, "O137 1s": 0.03, "O194 1s": 0.09, "O107 1s": 0.03, "O101 1s": -0.05, "Si164 2p": 0.09, "O206 1s": -0.03, "O109 1s": 0.06, "Si169 2p": 0.01, "O179 1s": 0.2, "Si162 2p": -0.02, "Si148 2p": 0.02, "Zn56 2p": 0.09, "Si174 2p": 0.03}}], "agreement_of_the_functionals_on_the_changes": {"margin": 0.1, "all methods": {"on_each_atom's_sign": {"agree": 5, "disagree": 0, "too_close_to_tell": 1}, "on_each_pair's_order": {"agree": 15, "disagree": 0}}, "r²SCAN against HSE06": {"on_each_atom's_sign": {"agree": 5, "disagree": 0, "too_close_to_tell": 1}, "on_each_pair's_order": {"agree": 15, "disagree": 0}, "mean_difference": -0.0417, "mean_absolute_difference_as_percent_of_the_mean_size": 3.5, "mean_absolute_difference_in_changes_between_atoms_as_percent_of_their_mean_size": 1.2}, "PBEsol against HSE06": {"on_each_atom's_sign": {"agree": 5, "disagree": 0, "too_close_to_tell": 1}, "on_each_pair's_order": {"agree": 15, "disagree": 0}, "mean_difference": -0.0633, "mean_absolute_difference_as_percent_of_the_mean_size": 7.8, "mean_absolute_difference_in_changes_between_atoms_as_percent_of_their_mean_size": 7.0}}, "median minutes for one hole on 32 CPUs, with each functional starting from the last one's orbitals": {"PBEsol": 6.2, "r²SCAN": 6.8, "HSE06": 61.6}, "run_times": ["single points of the ground state in VASP, in PBEsol, then r²SCAN, then HSE06, 3 runs (244 to 245 atoms): 4,713 to 6,640 s each on 32 vCPUs (AMD EPYC, Intel Xeon).", "single points with a core hole in VASP, in PBEsol, then r²SCAN, then HSE06, 17 runs (244 to 245 atoms): 2,633 to 8,041 s each on 32 vCPUs (AMD EPYC, Intel Xeon)."]}